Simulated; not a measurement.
{"formula": "ScTi2Mn9", "space_group": "R-3m", "property": "plasma frequency and Fermi velocity", "method": {"name": "r²SCAN", "program": "The DFT code and BoltzTraP2 26.3.1", "known_error": "In our tests on 28 metals, its plasma frequencies missed the measured ones by 13% in the median and were mostly too high, most of all in the magnets Fe and FeSn, at 1.7 and 2.6 times the measured."}, "notes": ["BoltzTraP2 interpolated the bands from 826 irreducible k-points. The sums over the Fermi surface are at 300 K, without spin–orbit coupling. The plasma frequency is Drude's, unscreened. All electrons are taken to have one mean free path λ, which isn't calculated. Correlations that make electrons heavier are left out.", "These are the figures of the magnetic order that is given, and can change much with that order.", "The remaining notes are on the crystal's structure and ground state.", "r²SCAN can give a metal moments that are too large, or that the real one lacks, and can choose the wrong order.", "r²SCAN's large moments on Mn made several metals' volumes over 5% too large in our tests."], "caution": "The crystal's structure or ground state is in some doubt; see the notes after the results.", "structure": {"cell": {"a": 5.146, "c": 23.602}, "sites": [["Sc", "3a", 0, 0, 0], ["Ti", "6c", 0, 0, 0.1443], ["Mn", "3b", 0, 0, 0.5], ["Mn", "6c", 0, 0, 0.3336], ["Mn", "18h", 0.1643, 0.8357, 0.2452]], "relaxed_in": "r²SCAN", "starting_structure": "a calculated one from the Alexandria database"}, "values": {"plasma_frequency_eV": 2.23, "rms_fermi_velocity_1e5_m_per_s": 2.46, "resistivity_times_mean_free_path_1e-16_ohm_m2": 25.8, "lowest_plasma_frequency_eV": 1.94, "highest_plasma_frequency_eV": 2.36, "resistivity_times_mean_free_path_along_best_axis_1e-16_ohm_m2": 23.1, "resistivity_times_mean_free_path_along_worst_axis_1e-16_ohm_m2": 33.4, "spin_polarisation_of_current_percent": 37}, "ground_state": {"method": "r²SCAN", "program": "dft", "energy_above_hull_meV_per_atom": 83, "magnetic_order": "ferrimagnetic", "kind_of_order_is_decided_in_this_method": false}, "notes_on_the_results": {"notes": ["The plasma frequency is 2.36 eV in the ab plane and 1.94 along c, with a root mean square of 2.23.", "The resistivity times λ is 23.1 × 10⁻¹⁶ Ω m² in the ab plane and 33.4 along c, with a harmonic mean of 25.8.", "The mean plasma frequency is 1.85 eV for the majority spin and 1.25 eV for the minority spin, which add in squares. In these sums the two spins have 0.32 and 0.15 states per eV and atom, with root-mean-square velocities of 2.47 and 2.45 × 10⁵ m/s. With one relaxation time, the current's spin polarisation is 37%, in favour of the majority spin.", "The remaining notes are on the crystal's structure and ground state.", "The magnetic order is undecided, since the lowest states are too close to rank with confidence."]}, "run_times": {"this_property": ["r²SCAN single point with band energies, 8 runs (12 atoms, 784 k-points, spin-polarised): from 26 s (bands at 58 k-points) to 53 s (bands at 396 k-points) on 16 vCPUs, summing to 5.5 min.", "BoltzTraP2, band interpolation and Boltzmann transport, 4 runs (12 atoms, 17 bands): from 5 s (58 irreducible k-points) to 10 s (826 irreducible k-points) on 4 vCPUs (AMD EPYC), summing to 27 s.", "Together these used 90 vCPU-minutes."]}}